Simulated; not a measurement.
{"formula": "Cr7Al45", "space_group": "C2/m", "property": "a calculation that gave no result", "of": {"calculation": "small strains"}, "method": {"name": "small strains, for the crystal as relaxed in r²SCAN", "program": "The DFT code for the ground state"}, "notes": ["The remaining notes are on the crystal's structure and ground state.", "r²SCAN puts the magnetic metals Cr, Fe and Co too low in energy beside many of their compounds, so one that has been made can seem unstable, most of all where that element is among its competing phases.", "r²SCAN can give a metal moments that are too large, or that the real one lacks, and can choose the wrong order."], "structure": {"cell": {"a": 20.454, "b": 7.501, "c": 10.857, "beta": 107.5}, "sites": [["Cr", "2a", 0, 0, 0], ["Cr", "4i", 0.2506, 0, 0.2395], ["Cr", "8j", 0.085, 0.3275, 0.4176], ["Al", "2d", 0, 0.5, 0.5], ["Al", "4i", 0.0806, 0, 0.4406], ["Al", "4i", 0.0893, 0, 0.8453], ["Al", "4i", 0.1287, 0, 0.1131], ["Al", "4i", 0.2243, 0, 0.992], ["Al", "4i", 0.292, 0, 0.5136], ["Al", "4i", 0.3741, 0, 0.3668], ["Al", "4i", 0.3851, 0, 0.7718], ["Al", "4i", 0.4775, 0, 0.243], ["Al", "8j", 0.0362, 0.1882, 0.2055], ["Al", "8j", 0.0455, 0.1963, 0.6222], ["Al", "8j", 0.0689, 0.3162, 0.9906], ["Al", "8j", 0.1646, 0.3068, 0.8534], ["Al", "8j", 0.1812, 0.187, 0.3543], ["Al", "8j", 0.1899, 0.1869, 0.6177], ["Al", "8j", 0.2066, 0.3118, 0.1339]], "relaxed_in": "r²SCAN", "starting_structure": "a calculated one from the Materials Project"}, "ground_state": {"method": "r²SCAN", "program": "dft", "energy_above_hull_meV_per_atom": 20, "magnetic_order": "antiferromagnetic"}, "notes_on_the_results": {"notes": ["A strained cell's electrons did not reach self-consistency."]}, "run_times": {"this_calculation": ["r²SCAN relaxation in a fixed cell for the elastic constants, 6 runs (104 atoms, 90 k-points, spin-polarised): from 20 min to 45 min (both of those: 4 steps) on 32 vCPUs, summing to 3.1 h.", "r²SCAN relaxation in a fixed cell for the elastic constants, with its SCF unconverged, 5 runs (104 atoms, 90 k-points, spin-polarised): 15 to 72 min each on 32 vCPUs, summing to 3.7 h.", "Together these used 220 vCPU-hours."]}}